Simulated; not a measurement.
{"formula": "NaAu(CN3S2)2·3H2O", "space_group": "P-1", "property": "spin–orbit splittings at the band edges", "method": {"name": "r²SCAN with spin–orbit coupling", "program": "dft", "known_error": "In our tests on 11 semiconductors with no atom heavier than tellurium, r²SCAN's split-off energies were typically 5% under the measured ones (in Carrier and Wei, arXiv:cond-mat/0403409), while its gaps are usually too narrow, and its spin splittings have had only one test against measurement (Sakano et al., arXiv:1205.3005)."}, "notes": ["The bands, and so the gap, were made self-consistent with spin–orbit coupling, with no atom moved.", "The crystal has an inversion, which with time reversal keeps every level twofold, so no band's spins are split.", "Coordinates of k are in the reciprocal axes of the conventional cell.", "The remaining notes are on the crystal's structure and ground state.", "In our tests on compounds of Rh, Ir, Pd, Pt or Au with oxygen or a halogen, the gap in r²SCAN+rVV10 was typically 30 to 50% narrower than HSE06's, which may itself be too wide."], "structure": {"cell": {"a": 3.647, "b": 12.289, "c": 13.911, "alpha": 101.39, "beta": 92.59, "gamma": 98.99}, "sites": [["Na", "2i", 0.2148, 0.2835, 0.3777], ["Au", "2i", 0.184, 0.3887, 0.9683], ["C", "2i", 0.0442, 0.7319, 0.2565], ["C", "2i", 0.2518, 0.2395, 0.1262], ["O", "2i", 0.2186, 0.5914, 0.6453], ["O", "2i", 0.338, 0.3796, 0.5461], ["O", "2i", 0.3411, 0.8377, 0.5923], ["N", "2i", 0.1168, 0.7541, 0.3546], ["N", "2i", 0.2641, 0.1956, 0.2065], ["N", "2i", 0.3124, 0.8568, 0.3885], ["N", "2i", 0.3548, 0.0927, 0.1863], ["N", "2i", 0.3989, 0.9169, 0.3253], ["N", "2i", 0.4113, 0.0535, 0.0972], ["H", "2i", 0.1802, 0.328, 0.5798], ["H", "2i", 0.2554, 0.5183, 0.6075], ["H", "2i", 0.2126, 0.5811, 0.7125], ["H", "2i", 0.353, 0.8598, 0.5289], ["H", "2i", 0.4093, 0.9087, 0.6396], ["H", "2i", 0.4118, 0.6221, 0.429], ["S", "2i", 0.1504, 0.3713, 0.1296], ["S", "2i", 0.2131, 0.3923, 0.804], ["S", "2i", 0.2303, 0.846, 0.2108], ["S", "2i", 0.3523, 0.1475, 0.026]], "relaxed_in": "r²SCAN+rVV10", "starting_structure": "a measured one from the Crystallography Open Database"}, "values": {"r²SCAN_gap_without_the_coupling_eV": 2.11, "r²SCAN_gap_with_the_coupling_eV": 2.08, "valence_top_at": "zone-boundary point k = (0, 0.5, 0)", "conduction_bottom_at": "zone-boundary point k = (−0.5, 0.5, 0.5)", "valence_spin_splitting_meV": 0, "valence_spin_splitting_coefficient_α_eV_Å": 0, "conduction_spin_splitting_meV": 0, "conduction_spin_splitting_coefficient_α_eV_Å": 0}, "ground_state": {"method": "r²SCAN+rVV10", "program": "dft", "energy_above_hull_meV_per_atom": 243, "magnetic_order": "none"}, "notes_on_the_results": {"notes": ["Without the coupling, neither edge is a threefold level that lies clear of the other bands, so no split-off energy is given."]}, "run_times": {"this_property": ["r²SCAN single point, 2 runs (46 atoms): 12 s (20 k-points) and 27 s (80 k-points) on 16 vCPUs (AMD EPYC).", "r²SCAN single point with band energies, 4 runs (46 atoms, 20 k-points): from 14 s (bands at 15 k-points) to 33 s (bands at 104 k-points) on 16 vCPUs (AMD EPYC), summing to 93 s.", "r²SCAN+SOC single point with band energies (46 atoms, 20 k-points, with a search for the band edges over many further k-points): 41 s on 16 vCPUs (AMD EPYC).", "Together these used 46 vCPU-minutes."]}}